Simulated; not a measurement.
{"formula": "Ga2SiS", "space_group": "I-42d", "property": "Seebeck coefficient against doping and temperature", "of": {"carriers": "holes"}, "method": {"name": "Boltzmann equation at a constant relaxation time, on r²SCAN's bands with spin–orbit coupling", "program": "The DFT code and BoltzTraP2 26.3.1", "known_error": "In our only tests with gaps over 1 eV in r²SCAN, on three oxides and TiCoSb, whose gaps reach 2.2 eV, it fell short of all 14 measured coefficients, typically by a third."}, "notes": ["BoltzTraP2 interpolated the bands from 457 k-points that symmetry leaves distinct, and misses further points near the edges by about 1 meV.", "Each mass is that of one parabolic band with as many holes and the same conductivity or Seebeck coefficient.", "The values without an axis are for grains of all orientations side by side.", "While one sign of carrier conducts, the coefficient depends on how the relaxation time changes with energy, and not on its length. The second set of values has scattering in proportion to the density of states, which in doped crystals missed measurements by more, nearly always falling short, and sometimes had the wrong sign.", "Doping only moves the Fermi level in the static crystal's bands, which is crude at 10²¹ per cm³. Phonon drag and polarons are left out, and whether the crystal can be so doped or so heated isn't calculated.", "The remaining notes are on the crystal's structure and ground state.", "The gap in r²SCAN is typically 20 to 30% too narrow, by our tests."], "caution": "Some of these results are doubtful; see the notes after them.", "structure": {"cell": {"a": 5.536, "c": 11.236}, "sites": [["Ga", "8d", 0.2392, 0.25, 0.125], ["Si", "4a", 0, 0, 0], ["S", "4b", 0, 0, 0.5]], "relaxed_in": "r²SCAN", "starting_structure": "a calculated one from the Alexandria database"}, "values": {"net_doping_per_cm3": [1e+18, 1e+19, 1e+20, 1e+21], "seebeck_coefficient_microvolt_per_K": {"300 K": [648, 451, 259, 88], "600 K": [730, 532, 334, 146], "900 K": [772, 574, 376, 183]}, "seebeck_coefficient_with_scattering_by_density_of_states_microvolt_per_K": {"300 K": [545, 351, 185, 66], "600 K": [673, 476, 283, 111], "900 K": [726, 529, 332, 145]}, "seebeck_coefficient_by_axis_microvolt_per_K": {"a": {"300 K": [648, 451, 258, 86], "600 K": [727, 528, 331, 141], "900 K": [768, 570, 372, 178]}, "c": {"300 K": [648, 450, 260, 94], "600 K": [737, 539, 342, 155], "900 K": [782, 583, 386, 193]}}, "conductivity_over_relaxation_time_1e18_per_ohm_m_s": {"300 K": [0.038, 0.38, 3.8, 36], "600 K": [0.035, 0.35, 3.5, 33], "900 K": [0.032, 0.32, 3.2, 30]}, "conductivity_over_relaxation_time_by_axis_1e18_per_ohm_m_s": {"a": {"300 K": [0.039, 0.39, 3.9, 36], "600 K": [0.036, 0.36, 3.6, 33], "900 K": [0.032, 0.32, 3.2, 30]}, "c": {"300 K": [0.035, 0.35, 3.5, 34], "600 K": [0.034, 0.34, 3.4, 33], "900 K": [0.032, 0.32, 3.2, 31]}}, "undoped_seebeck_coefficient_microvolt_per_K": {"900 K": -360}, "undoped_seebeck_coefficient_with_scattering_by_density_of_states_microvolt_per_K": {"900 K": -739}, "undoped_seebeck_coefficient_by_axis_microvolt_per_K": {"a": {"900 K": -316}, "c": {"900 K": -434}}, "undoped_conductivity_over_relaxation_time_1e18_per_ohm_m_s": {"900 K": 0.00078}, "undoped_conductivity_over_relaxation_time_by_axis_1e18_per_ohm_m_s": {"a": {"900 K": 0.00073}, "c": {"900 K": 0.00087}}, "undoped_carriers_of_each_sign_per_cm3": {"900 K": 8000000000000000.0}, "fermi_level_below_the_valence_band_top_eV": {"300 K": [-0.11, -0.05, 0.01, 0.12], "600 K": [-0.3, -0.18, -0.06, 0.1], "900 K": [-0.51, -0.33, -0.15, 0.06]}, "conductivity_mass_in_electron_masses": {"300 K": [0.75, 0.75, 0.75, 0.79], "600 K": [0.8, 0.8, 0.81, 0.85], "900 K": [0.88, 0.88, 0.89, 0.94]}, "seebeck_mass_in_electron_masses": {"300 K": [3.3, 3.3, 3.4, 3.1], "600 K": [3.1, 3.1, 3.1, 2.9], "900 K": [2.9, 2.9, 2.9, 2.8]}, "highest_power_factor_over_relaxation_time_1e10_W_per_m_K2_s": {"300 K": 34, "600 K": 71, "900 K": 100}, "doping_at_that_power_factor_per_cm3": {"300 K": 4e+20, "600 K": 8e+20, "900 K": 1e+21}, "seebeck_coefficient_at_that_power_factor_microvolt_per_K": {"300 K": 151, "600 K": 164, "900 K": 183}, "gap_of_these_bands_eV": 1.66}, "ground_state": {"method": "r²SCAN", "program": "dft", "energy_above_hull_meV_per_atom": 51, "magnetic_order": "none"}, "notes_on_the_results": {"notes": ["The bands have a gap of 1.66 eV, against a gap of 1.70 eV without spin–orbit coupling.", "Within 0.3 eV of their top, the valence bands have maxima at Γ (one valley), at a point near k = (0.25, 0.25, 0) (4 valleys, 0.03 eV lower), at Γ (one valley, 0.03 eV lower) and at Γ (one valley, 0.08 eV lower). Here k is in the reciprocal axes of the conventional cell. Valleys with a barrier of under 15 meV between them count as one.", "The undoped values hang on the gap, and the coefficient above all on the assumption that electrons and holes have the same relaxation time. At 900 K they hold only for a perfect crystal, since a real one's defects can outnumber so few carriers. At 900 K the coefficient can be tens of μV/K off, since the sums count no state over 18 kT from the Fermi level. At 300 and 600 K the gap is too wide for the sums to give them.", "The highest power factor is sought among the dopings of 10¹⁷ to 10²¹ per cm³ that give the coefficient the carriers' own sign, and leave the Fermi level within 0.5 eV of the gap. At 900 K it is still rising at one of those limits."]}, "run_times": {"this_property": ["r²SCAN+SOC single point with band energies, 4 runs (8 atoms, 75 k-points): from 10 s (bands at 30 k-points) to 38 s (bands at 254 k-points) on 16 vCPUs (AMD EPYC), summing to 82 s.", "BoltzTraP2, band interpolation and Boltzmann transport (8 atoms, 20 bands, 457 irreducible k-points): 18 s on 4 vCPUs (AMD EPYC).", "BoltzTraP2, band interpolation and search for valleys (8 atoms, 20 bands, 457 irreducible k-points): 17 s on 4 vCPUs (AMD EPYC).", "Together these used 24 vCPU-minutes."]}}